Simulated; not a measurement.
{"formula": "BaPr2Sc2O7", "space_group": "P4_2/mnm", "property": "refractive index and optical absorption", "method": {"name": "r²SCAN by independent particles, moved to HSE06's gap, without excitons, local fields, phonons or spin–orbit coupling", "program": "our DFT code", "known_error": "We have no test with 4f electrons held in the core, and in our tests on 54 other crystals with direct gaps over 1.2 eV, it missed the refractive index measured below the gap by 3% on average."}, "notes": ["The 4f electrons of Pr are held in the core, so every transition from or to them is missing, and the real crystal can absorb light below these onsets.", "The remaining notes are on the crystal's structure and ground state.", "Pr is calculated as trivalent, with its 4f electrons held in the core, so their moment and levels are left out. Its PAW file is pslibrary's, regenerated with an added f projector that was set by agreement with VASP.", "Pr's filled 4f level can really lie above the anions' bands, and narrow the gap greatly.", "The gap in r²SCAN is usually too narrow, unless a real 4f level lies inside it."], "caution": "Some of these results are doubtful; see the notes after them.", "values": {"refractive_index_at_long_wavelengths": 2.02, "electronic_permittivity": 4.08, "refractive_index_at_589_nm": 2.06, "refractive_index_at_589_nm_by_polarisation": {"across c": 2.05, "along c": 2.07}, "birefringence_at_long_wavelengths": 0.013, "birefringence_at_589_nm": 0.014, "abbe_number": 39, "onset_of_direct_absorption_at_1_per_μm_eV": 5.79, "onset_above_band_gap_eV": 0.61, "onset_of_direct_absorption_at_10_per_μm_eV": 6.15, "direct_absorption_at_589_nm_per_μm": 0, "efficiency_of_an_ideal_solar_cell_0.5_μm_thick_by_direct_absorption_percent": 0.0}, "structure": {"cell": {"a": 5.812, "c": 20.51}, "sites": [["Ba", "4f", 0.2408, 0.2408, 0], ["Pr", "8j", 0.2278, 0.2278, 0.1836], ["Sc", "8j", 0.2436, 0.2436, 0.3996], ["O", "4e", 0, 0, 0.0939], ["O", "4e", 0, 0, 0.3736], ["O", "4g", 0.283, 0.717, 0], ["O", "8h", 0, 0.5, 0.1116], ["O", "8j", 0.3087, 0.3087, 0.2918]], "relaxed_in": "r²SCAN", "starting_structure": "a calculated one from the Materials Project"}, "ground_state": {"method": "r²SCAN", "program": "our DFT code", "energy_above_hull_meV_per_atom": 0, "magnetic_order_without_4f_moments": "none"}, "notes_on_the_results": {"notes": ["Every transition is moved up by 1.08 eV, which makes the least direct gap 5.27 eV, as in HSE06. The band gap in HSE06 is 5.18 eV, and without phonons nothing is absorbed between the two.", "The transition across r²SCAN's least direct gap, at Γ, is weak: its Kane energy 2|p|²/m is 0.35 eV, as a mean over polarisations (0.53 across c and 0.00 along c). That is summed over the 2 transitions within about 0.03 eV of the lowest. The first transition at that point whose mean Kane energy is 1 eV or more lies 0.53 eV higher.", "Direct absorption that is under 1 per μm, but can still matter in a thick piece, begins at the least direct gap of 5.27 eV.", "Some polarisation reaches 1 per μm at 5.37 eV, but from 5.47 to 5.70 eV none does, and only at 5.94 eV do they all. By axis, it is first reached at 5.37 eV across c and 5.94 eV along c. In between, the strongest absorption falls back to 0.93 per μm, at 5.60 eV.", "Up to 12 eV, the mean ε₂, smoothed by 0.1 eV, has peaks of 6.1 at 7.5 eV and 7.4 at 9.1 eV.", "A weaker band lies below the main absorption, and the onset at 1 per μm may be either's.", "The onsets share the error of HSE06's gap. In our tests on crystals other than halides to which it gave 4 to 6 eV, HSE06 missed 14 measured band gaps by 0.4 eV on average, nearly always too narrow, and 28 edges of absorption by as much, either way."]}, "run_times": {"this_property": ["Our DFT code, HSE06 single point with band energies (48 atoms, 16 k-points, bands at 4 k-points): 6.5 min on 32 vCPUs (AMD EPYC).", "Our DFT code, r²SCAN single point with independent-particle optics, 2 runs (48 atoms, 32 k-points): 38 s (1 k-point for the optics, 183 empty bands) and 11 min (246 empty bands, k·p interpolation between the k-points) on 16 vCPUs (AMD EPYC).", "Together these used 6.5 vCPU-hours."]}}